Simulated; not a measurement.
{"formula": "RbCu2VS4", "space_group": "Ama2", "property": "point defect", "of": {"defect": "Rb vacancy"}, "method": {"name": "r²SCAN supercell at one k-point, searched from several starting structures in PBEsol, corrected for its size, and set against HSE06's band edges", "program": "VASP 6.6.1, with our DFT code for the band edges and the permittivity, and pydefect 0.10.1 for the correction"}, "notes": ["Charges from +1 to −1 were calculated, in a supercell of 64 atoms whose images lie 12.1 Å apart. There, at one mean-value k-point, away from Γ, VASP relaxed five defect structures with PBEsol, and then, with r²SCAN, the best at each charge that the defect held. A relaxation stops, often at its first step in the second functional, once it is predicted to gain under 4 meV more in the first or 8 meV in the second, and that gain is counted. One that runs out of steps may have up to 50 meV left. The size correction (after Kumagai and Oba) uses a static permittivity of 7.5 to 8.7 by axis.", "The remaining notes are on the crystal's structure and ground state.", "r²SCAN puts Cu's and Ag's filled d levels too high, so such a compound's gap is typically 0.6 to 1.1 eV too narrow, and can close."], "caution": "Some of these results are doubtful; see the notes after them.", "values": {"host_band_gap_eV": 2.15, "stable_charges": [0, -1], "further_charges_may_be_stable": true, "transition_levels": [{"charges": "0/-1", "above_valence_band_eV": null, "below_conduction_band_eV": null}], "formation_energy_with_fermi_level_at_valence_band_top_eV": {"0": null, "-1": 1.28}, "formation_energy_with_fermi_level_in_mid_gap_eV": 0.21, "growth_for_these_energies": {"favours_the_defect": "most", "chemical_potentials_from_elements_at_0_K_eV": {"Rb": -2.97}, "in_equilibrium_with": ["solid Cu₃VS₄ from the Materials Project", "solid VS₄ from the Materials Project"]}, "opposite_growth": {"chemical_potentials_from_elements_at_0_K_eV": {"Rb": -1.85}, "in_equilibrium_with": ["elemental Cu", "solid Rb₂CuVS₄ from the Materials Project"], "adds_to_formation_energy_eV": 1.12}}, "structure": {"cell": {"a": 7.404, "b": 18.397, "c": 5.391}, "sites": [["Rb", "4b", 0.25, 0.1826, 0], ["Cu", "4a", 0, 0, 0.2629], ["Cu", "4b", 0.25, 0.396, 0.2464], ["V", "4b", 0.25, 0.3934, 0.7468], ["S", "4b", 0.25, 0.2991, 0.5096], ["S", "4b", 0.25, 0.4927, 0.5137], ["S", "8c", 0.0095, 0.3942, 0.9814]], "relaxed_in": "r²SCAN", "starting_structure": "a measured one from the Crystallography Open Database"}, "ground_state": {"method": "r²SCAN", "program": "our DFT code", "energy_above_hull_meV_per_atom": 0, "magnetic_order": "none"}, "notes_on_the_results": {"notes": ["Aligned by the mean electrostatic potential, HSE06's valence-band top lies 0.53 eV below r²SCAN's, and its conduction-band bottom 0.34 eV above r²SCAN's, whose gap is 1.28 eV with the supercell's settings. Unless it is said below, a deep level stays put while those edges move, so its depth changes by that edge's shift.", "The level (0/−1) isn't settled: at a charge of 0, no state was found that holds its hole, but with a calculated band mass of 1.4 free-electron masses that would be bound too tightly for a hydrogen-like model. It isn't known whether the defect can turn positive.", "At a charge of −1, its 9 nearest S (at first 3.40 to 3.72 Å away) move about 0.05 Å outwards, its 3 nearest Cu (at first 4.09 to 4.14 Å away) move by under 0.05 Å on average, and its nearest V (at first 4.11 Å away) moves by under 0.05 Å on average.", "These further numbers aren't settled. With a calculated band mass of 1.4 free-electron masses, a hydrogen-like model would bind the hole at a charge of 0 by roughly 0.29 eV, though it doesn't hold for so tight an orbit.", "These numbers aren't settled, and are only for information. With the Fermi level at the valence-band top, the formation energy came out at 1.03 eV or less at a charge of 0. A bound isn't a run's energy, but that of the next charge with a weakly bound carrier added.", "With the Fermi level less than 0.86 eV below the conduction-band bottom its energy is below zero, so it would form until it had pushed the Fermi level back."], "on_the_method": {"known_error": "This sort of defect wasn't checked systematically, but donors' levels deeper than 0.1 eV were 0.4 eV from measured ones on average, and anion vacancies' 0.6 eV; formation energies were 0.5 eV off for Schottky and Frenkel pairs, nearly all in halides, and a like calculation of neutral oxygen vacancies was 0.8 eV off."}}, "run_times": {"this_property": ["Our DFT code, r²SCAN single point (16 atoms, 36 k-points): 36 s on 4 vCPUs (Intel Xeon Platinum 8259CL).", "Our DFT code, HSE06 single point with band energies (16 atoms, 48 k-points, bands at 1 k-point): 4.1 min on 16 vCPUs (AMD EPYC).", "Our DFT code, r²SCAN single point with band energies (16 atoms, 48 k-points, bands at 4 k-points): 18 s on 4 vCPUs (AMD EPYC).", "Our DFT code, r²SCAN DFPT Γ-point phonons, permittivity and Born charges with their ground state (16 atoms, 72 k-points, further k-points of its own for the field's response): 4.0 min on 4 vCPUs (AMD EPYC 9R45).", "pydefect, finite-size charge corrections, 5 runs: 2 s each on 4 vCPUs (AMD EPYC), summing to 10 s.", "Its runs, timed or not, include those on the perfect crystal, and any on an element, but not those behind its hull of competing phases."]}}